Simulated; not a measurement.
{"subject": "Diffusion of C as an interstitial, or on a site beside an interstitial Si atom, at charge 0, along the Σ9 (221)[1-10] symmetric tilt boundary of Si (diamond)", "series": ["Interstitials diffusing along the Σ9 (221)[1-10] symmetric tilt boundary of Si (diamond), in which the moving element or its charge changes", "Diffusion of C as an interstitial, or on a site beside an interstitial Si atom, at charge 0, along grain boundaries of Si (diamond), in which the boundary changes"], "method": "Plane-wave PAW r²SCAN, at a cutoff of 390 eV, with no spin–orbit coupling, zero-point energy, tunnelling or entropy. The periodic cell has 204 sites and one defect, 11.5 Å from its images. Its size is fixed, as are the atoms at its second boundary, 15.5 Å away. The perfect crystal's cell has 216 sites, and meshes that are about as dense. A learned potential proposed the defect's forms and the hops between them, some of several atoms at once, within about 4.5 Å of the boundary. An optimiser of ours then relaxed on r²SCAN's forces the forms that might be lowest, and the forms and saddles of the lowest routes, aiming at 0.03 eV/Å, on 4 k-points and with a Gaussian smearing of 0.01 eV. Those runs had no spin. It passed by those of the host's hops that the potential, corrected by the case's DFT results, put about 0.3 eV or more under their route's top. Hops in which atoms pass from site to site in a ring round the cell were left out. Each relaxed hop was traced from end to end, in steps that move no atom by more than about 0.7 Å, so a short one may have no points but its ends and its top. No frequencies were calculated. Each energy is a single point on 4 k-points, with a search for lower electronic states, extrapolated from a smearing of 0.01 eV. In the hybrids that search is the program's lighter one. The other methods are such single points on r²SCAN's deciding structures, on 4 k-points, scaled to their own volume of Si: HSE06 (390 eV, lengths × 0.999), DD-PBE0 (390 eV, lengths × 1.0024) and PBEsol (390 eV, lengths × 0.9978). Lengths, charges and moments are r²SCAN's. DD-PBE0 is a dielectric-dependent hybrid, whose share of exact exchange, 0.085, is one over r²SCAN's electronic permittivity of the host. Levels are means over the k-points, counted from the perfect crystal's valence edge. One with little share near the defect is the host's. A route is a chain of hops that carries C on without end, at least partly along the named direction, and its migration barrier is its highest point over that defect's lowest form. A guest and its vacancy or extra atom travel together, within about half the cell's width, so routes on which they part are left out. Each migration barrier counts from the lowest state in its own cell, so where the boundary binds the mover it can have a higher one than the crystal and still carry more.", "known_errors": "In random cases with a gap, a second search, twice as hard and on another potential, changed the easiest direction's value by 0.14 eV on average (10% of the mean value), and by over 0.1 eV in 2 of 12, and the other direction's by 0.05 eV on average (3% of the mean value), and by over 0.1 eV in 1 of 10. In tests, mostly of metals' grain boundaries, a new search in a cell of about twice the area changed the easiest direction's value by 0.15 eV on average (8% of the mean value), and by over 0.1 eV in 7 of 12, and the other direction's by 0.13 eV on average (6% of the mean value), and by over 0.1 eV in 3 of 11. One ordered boundary or interface at 0 K isn't a real one, which is more disordered and has many routes.", "lab_check": "Too few measurements could be compared to pass or fail our migration barriers in semiconductors. The mean error of r²SCAN was 1.39 eV for 5 activation energies of guests in polycrystalline Si, two of them of one guest (51% of their size, with 4 of ours too low). A dopant's measured one includes the cost of forming the defect that carries it, which a migration barrier doesn't. Counted instead from the dopant on its site, as we did only afterwards, As's two values are 30 and 33% too low.", "clean_boundary": {"method": "r²SCAN", "crystal": "diamond", "sigma": 9, "disorientation_deg": 38.94, "energy_J_m2": 0.226, "excess_volume_A": 0.08, "roomiest_hole_radius_A": 2.63, "roomiest_hole_radius_in_the_bulk_A": 2.36, "repeat_in_coincidence_cells": 1, "found_by": "A search of 747 trials on interatomic potentials, ranked by the learned PET-MAD, varied the grains' slide, the boundary's number of atoms and its repeat, at the crystal's composition. r²SCAN relaxed the lowest candidates, and this is the lowest of those that ended soundly, or the simplest that ties with it."}, "gap_of_the_perfect_crystal_eV": {"r²SCAN": 0.77, "HSE06": 1.14, "DD-PBE0": 0.99, "PBEsol": 0.47}, "in_the_perfect_crystal": [{"defect": "C as an interstitial, or on a site beside an interstitial Si atom", "searched": {"PET-MAD": {"starts": 89, "forms": 9, "paths": 73}, "r²SCAN": {"forms": 1, "paths": 1}}, "forms": [{"form": "A", "C": {"neighbours_A": {"Si": [1.73, 1.81, 1.81]}, "next_atom_beyond_those_A": 3.27, "Voronoi_volume_A3": 15.1, "from_the_nearest_Si_site_A": 1.08, "Bader_charge_e": -2.74}, "levels": {"r²SCAN": {"highest_filled": {"eV": 0.15, "share_near_the_defect": 0.43}, "lowest_empty": {"eV": 0.71, "share_near_the_defect": 0.34}}, "HSE06": {"highest_filled": {"eV": 0.17, "share_near_the_defect": 0.43}, "lowest_empty": {"eV": 1.09, "share_near_the_defect": 0.32}}}, "over_the_lowest_form_eV": {"r²SCAN": 0.0}}], "main_hops": [{"hop": 1, "between_forms": ["A", "A"], "atoms_that_move_A": [["C", 1.41], ["Si", 0.83], ["Si", 0.83]], "C_at_the_top": {"neighbours_A": {"Si": [1.86, 1.86, 2.05, 2.05]}, "next_atom_beyond_those_A": 3.03, "Voronoi_volume_A3": 13.6}, "levels": {"r²SCAN": {"highest_filled": {"eV": -0.03, "share_near_the_defect": 0.28}, "lowest_empty": {"eV": 0.8, "share_near_the_defect": 0.36}}, "HSE06": {"highest_filled": {"eV": 0.06, "share_near_the_defect": 0.35}, "lowest_empty": {"eV": 1.16, "share_near_the_defect": 0.36}}}, "top_over_its_two_ends_eV": {"r²SCAN": [0.66, 0.66]}, "top_over_the_lowest_form_eV": {"r²SCAN": 0.66}}], "lowest_route_in_any_direction": {"hops_in_a_repeat": 4, "repeat_A": 3.85, "highest_hop": 1, "migration_barrier_eV": {"r²SCAN": 0.66, "HSE06": 0.74, "DD-PBE0": 0.62, "PBEsol": 0.45}}}], "at_the_boundary": [{"defect": "C as an interstitial, or on a site beside an interstitial Si atom", "searched": {"PET-MAD": {"starts": 187, "forms": 97, "paths": 675}, "r²SCAN": {"forms": 17, "paths": 13, "further_tops_looked_at": 7}}, "forms": [{"form": "A", "C": {"height_A": 1.34, "neighbours_A": {"Si": [1.73, 1.81, 1.85]}, "next_atom_beyond_those_A": 3.08, "Voronoi_volume_A3": 16.0, "from_the_nearest_Si_site_A": 1.08}, "levels": {"r²SCAN": {"highest_filled": {"eV": -0.02, "share_near_the_defect": 0.37}, "lowest_empty": {"eV": 0.93, "share_near_the_defect": 0.32}}, "HSE06": {"highest_filled": {"eV": -0.02, "share_near_the_defect": 0.36}, "lowest_empty": {"eV": 1.31, "share_near_the_defect": 0.3}}}, "over_the_lowest_form_eV": {"r²SCAN": 0.0}}, {"form": "B", "C": {"height_A": 1.76, "neighbours_A": {"Si": [1.89, 1.93, 1.96, 1.96]}, "next_atom_beyond_those_A": 3.25, "Voronoi_volume_A3": 12.9, "from_the_nearest_Si_site_A": 0.57, "Bader_charge_e": -2.73}, "Si_atom_farthest_off_a_site": {"height_A": 0.1, "neighbours_A": {"C": [1.89]}, "next_atom_beyond_those_A": 2.31, "Voronoi_volume_A3": 20.3, "from_the_nearest_Si_site_A": 1.48}, "C_to_that_A": 1.89, "host_atoms_well_off_their_sites": 1, "levels": {"r²SCAN": {"highest_filled": {"eV": -0.04, "share_near_the_defect": 0.4}, "lowest_empty": {"eV": 0.77, "share_near_the_defect": 0.48}}}, "over_the_lowest_form_eV": {"r²SCAN": 0.07}}, {"form": "C", "C": {"height_A": 2.08, "neighbours_A": {"Si": [1.74, 1.8, 1.81]}, "next_atom_beyond_those_A": 3.33, "Voronoi_volume_A3": 16.6, "from_the_nearest_Si_site_A": 1.14}, "levels": {"r²SCAN": {"highest_filled": {"eV": 0.11, "share_near_the_defect": 0.44}, "lowest_empty": {"eV": 0.82, "share_near_the_defect": 0.36}}}, "over_the_lowest_form_eV": {"r²SCAN": 0.31}}, {"form": "D", "C": {"height_A": 0.13, "neighbours_A": {"Si": [1.74, 1.83, 1.85]}, "next_atom_beyond_those_A": 3.09, "Voronoi_volume_A3": 15.6, "from_the_nearest_Si_site_A": 1.15}, "levels": {"r²SCAN": {"highest_filled": {"eV": 0.08, "share_near_the_defect": 0.48}, "lowest_empty": {"eV": 0.87, "share_near_the_defect": 0.39}}}, "over_the_lowest_form_eV": {"r²SCAN": 0.37}}, {"form": "E", "C": {"height_A": 1.36, "neighbours_A": {"Si": [1.73, 1.81, 1.83]}, "next_atom_beyond_those_A": 3.25, "Voronoi_volume_A3": 15.9, "from_the_nearest_Si_site_A": 1.01}, "host_atoms_well_off_their_sites": 1, "levels": {"r²SCAN": {"highest_filled": {"eV": 0.21, "share_near_the_defect": 0.43}, "lowest_empty": {"eV": 0.84, "share_near_the_defect": 0.35}}}, "over_the_lowest_form_eV": {"r²SCAN": 0.5}}, {"form": "F", "C": {"height_A": 0.1, "neighbours_A": {"Si": [1.85, 1.93, 1.96, 1.98]}, "next_atom_beyond_those_A": 3.05, "Voronoi_volume_A3": 13.1, "from_the_nearest_Si_site_A": 0.65}, "Si_atom_farthest_off_a_site": {"height_A": 1.14, "neighbours_A": {"C": [1.85]}, "next_atom_beyond_those_A": 2.3, "Voronoi_volume_A3": 20.3, "from_the_nearest_Si_site_A": 1.37}, "C_to_that_A": 1.85, "host_atoms_well_off_their_sites": 1, "levels": {"r²SCAN": {"highest_filled": {"eV": -0.04, "share_near_the_defect": 0.46}, "lowest_empty": {"eV": 0.77, "share_near_the_defect": 0.45}}}, "over_the_lowest_form_eV": {"r²SCAN": 0.52}}], "main_hops": [{"hop": 1, "between_forms": ["D", "one that isn't listed"], "atoms_that_move_A": [["C", 1.32], ["Si", 0.82]], "C_at_the_top": {"height_A": 0.19, "neighbours_A": {"Si": [1.83, 1.88, 2.0, 2.06]}, "next_atom_beyond_those_A": 3.08, "Voronoi_volume_A3": 13.7}, "levels": {"r²SCAN": {"highest_filled": {"eV": 0.01, "share_near_the_defect": 0.41}, "lowest_empty": {"eV": 0.87, "share_near_the_defect": 0.42}}}, "top_over_the_lowest_form_eV": {"r²SCAN": 0.8}}, {"hop": 2, "between_forms": ["F", "D"], "atoms_that_move_A": [["C", 1.14], ["Si", 1.14]], "C_at_the_top": {"height_A": 0.04, "neighbours_A": {"Si": [1.78, 1.86, 1.88]}, "next_atom_beyond_those_A": 2.67, "Voronoi_volume_A3": 15.1}, "levels": {"r²SCAN": {"highest_filled": {"eV": 0.07, "share_near_the_defect": 0.56}, "lowest_empty": {"eV": 0.68, "share_near_the_defect": 0.57}}, "HSE06": {"highest_filled": {"eV": 0.11, "share_near_the_defect": 0.57}, "lowest_empty": {"eV": 1.08, "share_near_the_defect": 0.56}}}, "top_over_its_two_ends_eV": {"r²SCAN": [0.37, 0.52]}, "top_over_the_lowest_form_eV": {"r²SCAN": 0.88}}, {"hop": 3, "between_forms": ["C", "one that isn't listed"], "atoms_that_move_A": [["C", 1.3], ["Si", 0.88], ["Si", 0.85]], "C_at_the_top": {"height_A": 1.87, "neighbours_A": {"Si": [1.87, 1.88, 1.99, 2.19]}, "next_atom_beyond_those_A": 3.37, "Voronoi_volume_A3": 15.7}, "levels": {"r²SCAN": {"highest_filled": {"eV": -0.04, "share_near_the_defect": 0.3}, "lowest_empty": {"eV": 0.97, "share_near_the_defect": 0.37}}}, "top_over_the_lowest_form_eV": {"r²SCAN": 1.07}}, {"hop": 4, "between_forms": ["one that isn't listed", "E"], "atoms_that_move_A": [["C", 1.41], ["Si", 0.9], ["Si", 0.88]], "C_at_the_top": {"height_A": 1.26, "neighbours_A": {"Si": [1.85, 1.89, 1.99, 2.07]}, "next_atom_beyond_those_A": 3.05, "Voronoi_volume_A3": 14.2}, "levels": {"r²SCAN": {"highest_filled": {"eV": -0.01, "share_near_the_defect": 0.43}, "lowest_empty": {"eV": 0.82, "share_near_the_defect": 0.49}}, "HSE06": {"highest_filled": {"eV": 0.1, "share_near_the_defect": 0.45}, "lowest_empty": {"eV": 1.17, "share_near_the_defect": 0.49}}}, "top_over_the_lowest_form_eV": {"r²SCAN": 1.13}}, {"hop": 5, "between_forms": ["E", "C"], "atoms_that_move_A": [["C", 1.45], ["Si", 0.95]], "C_at_the_top": {"height_A": 1.79, "neighbours_A": {"Si": [1.84, 1.86, 1.99, 2.08]}, "next_atom_beyond_those_A": 3.05, "Voronoi_volume_A3": 14.2}, "levels": {"r²SCAN": {"highest_filled": {"eV": -0.01, "share_near_the_defect": 0.37}, "lowest_empty": {"eV": 0.85, "share_near_the_defect": 0.41}}, "HSE06": {"highest_filled": {"eV": 0.09, "share_near_the_defect": 0.39}, "lowest_empty": {"eV": 1.2, "share_near_the_defect": 0.42}}}, "top_over_its_two_ends_eV": {"r²SCAN": [0.65, 0.84]}, "top_over_the_lowest_form_eV": {"r²SCAN": 1.16}}], "lowest_route_along_[1-10]": {"hops_in_a_repeat": 6, "repeat_A": {"[1-10]": 3.85, "[11-4]": 0.0}, "highest_hop": 2, "migration_barrier_eV": {"r²SCAN": 0.88, "HSE06": 0.87, "DD-PBE0": 0.78, "PBEsol": 0.64}}, "lowest_route_along_[11-4]": {"hops_in_a_repeat": 26, "repeat_A": {"[1-10]": 0.0, "[11-4]": 11.55}, "highest_hop": 5, "migration_barrier_eV": {"r²SCAN": 1.16, "HSE06": 1.25, "DD-PBE0": 1.11, "PBEsol": 0.89}}}], "result": {"in the perfect crystal": {"migration_barrier_eV": {"r²SCAN": 0.66, "HSE06": 0.74, "DD-PBE0": 0.62, "PBEsol": 0.45}}, "along [1-10]": {"migration_barrier_eV": {"r²SCAN": 0.88, "HSE06": 0.87, "DD-PBE0": 0.78, "PBEsol": 0.64}}, "along [11-4]": {"migration_barrier_eV": {"r²SCAN": 1.16, "HSE06": 1.25, "DD-PBE0": 1.11, "PBEsol": 0.89}}, "segregation_energy_eV_negative_if_bound": {"r²SCAN": -0.45, "HSE06": -0.47, "DD-PBE0": -0.44, "PBEsol": -0.37}, "easiest_top_over_the_lowest_state_in_the_perfect_crystal_eV": {"r²SCAN": 0.43, "HSE06": 0.4, "DD-PBE0": 0.34, "PBEsol": 0.27}, "easiest_direction_less_the_perfect_crystal_eV": {"r²SCAN": 0.23, "HSE06": 0.13, "DD-PBE0": 0.16, "PBEsol": 0.2}, "agreement": "The methods agree on the sign. In r²SCAN, HSE06, DD-PBE0 and PBEsol the migration barrier is higher along the boundary. They span 0.10 eV, or 43% of the largest.", "with_the_segregation_energy_counted": {"about": "That difference plus the segregation energy is the change in the activation energy of the flux that this defect carries, while it's dilute and in equilibrium with the perfect crystal. A strongly bound one soon fills its sites, and then gains less. Another defect may carry more.", "easiest_direction_less_the_perfect_crystal_eV": {"r²SCAN": -0.22, "HSE06": -0.34, "DD-PBE0": -0.28, "PBEsol": -0.18}, "agreement": "The methods agree on the sign. In r²SCAN, HSE06, DD-PBE0 and PBEsol that flux has a lower activation energy along the boundary. They span 0.16 eV, or 47% of the largest."}, "log10_rates": {"about": "The common logarithm of (kT/h) exp(−E/kT), per second, with that migration barrier as E. The prefactor is assumed, and entropies and correlation are left out, so it may be off by a few powers of ten. It's for a defect that is already there.", "at_400_C": {"easiest direction": {"r²SCAN": 6.6, "HSE06": 6.6, "DD-PBE0": 7.3, "PBEsol": 8.4, "spread": 1.8}, "perfect crystal": {"r²SCAN": 8.2, "HSE06": 7.6, "DD-PBE0": 8.5, "PBEsol": 9.8, "spread": 2.2}}, "at_1000_C": {"easiest direction": {"r²SCAN": 9.9, "HSE06": 10.0, "DD-PBE0": 10.3, "PBEsol": 10.9, "spread": 1.0}, "perfect crystal": {"r²SCAN": 10.8, "HSE06": 10.5, "DD-PBE0": 11.0, "PBEsol": 11.6, "spread": 1.1}}}}, "structures": {"of": "C as an interstitial, or on a site beside an interstitial Si atom, at the boundary, relaxed in r²SCAN", "cell_A": [[11.549, 0.0, 0.0], [0.0, 11.549, 0.0], [0.0, 0.0, 31.0026]], "boundary_at_z_A": 15.5, "symbols": "Si Si Si Si Si Si Si Si Si Si Si Si Si Si Si Si Si Si Si Si Si Si Si Si Si Si Si Si Si Si Si Si Si Si Si Si Si Si Si Si Si Si Si Si Si Si Si Si Si Si Si Si Si Si Si Si Si Si Si Si Si Si Si Si Si Si Si Si Si Si Si Si Si Si Si Si Si Si Si Si Si Si Si Si Si Si Si Si Si Si Si Si Si Si Si Si Si Si Si Si Si Si Si Si Si Si Si Si Si Si Si Si Si Si Si Si Si Si Si Si Si Si Si Si Si Si Si Si Si Si Si Si Si Si Si Si Si Si Si Si Si Si Si Si Si Si Si Si Si Si Si Si Si Si Si Si Si Si Si Si Si Si Si Si Si Si Si Si Si Si Si Si Si Si Si Si Si Si Si Si Si Si Si Si Si Si Si Si Si Si Si Si Si Si Si Si Si Si Si Si Si Si Si Si C", "lowest_form_A": [[2.89, 6.93, 0.26], [0.96, 5.62, 0.68], [0.96, 10.05, 1.24], [2.89, 8.79, 1.65], [2.89, 3.01, 29.35], [0.96, 4.27, 29.76], [0.96, 11.39, 30.32], [2.89, 1.16, 30.74], [6.74, 6.93, 0.26], [4.81, 5.62, 0.68], [4.81, 10.05, 1.24], [6.74, 8.79, 1.65], [6.74, 3.01, 29.35], [4.81, 4.27, 29.76], [4.81, 11.39, 30.32], [6.74, 1.16, 30.74], [10.59, 6.93, 0.26], [8.66, 5.62, 0.68], [8.66, 10.05, 1.24], [10.59, 8.79, 1.65], [10.59, 3.01, 29.35], [8.66, 4.27, 29.76], [8.66, 11.39, 30.32], [10.59, 1.16, 30.74], [2.9, 1.52, 2.1], [0.97, 0.32, 2.68], [0.97, 4.82, 2.9], [2.9, 3.53, 3.32], [2.9, 8.03, 3.89], [0.98, 6.73, 4.31], [0.98, 11.17, 4.88], [2.91, 9.9, 5.31], [2.91, 2.86, 5.61], [0.98, 1.59, 6.12], [0.98, 6.07, 6.59], [2.92, 4.77, 6.99], [2.91, 9.26, 7.55], [0.99, 7.97, 7.98], [0.98, 0.9, 8.36], [2.91, 11.2, 8.89], [2.94, 4.11, 9.26], [1.01, 2.82, 9.66], [1.0, 7.34, 10.24], [2.96, 6.09, 10.52], [2.92, 10.52, 11.16], [0.97, 9.26, 11.61], [1.01, 2.03, 11.86], [2.94, 0.88, 12.54], [3.1, 5.47, 12.74], [0.92, 8.53, 13.86], [2.85, 7.26, 14.24], [2.85, 0.19, 14.81], [0.94, 10.4, 15.24], [0.72, 4.83, 15.85], [2.81, 5.94, 16.17], [2.81, 1.58, 16.72], [0.89, 2.88, 17.13], [0.91, 10.06, 17.6], [2.83, 11.29, 18.18], [2.83, 6.76, 18.4], [0.91, 8.06, 18.85], [0.91, 3.56, 19.4], [2.84, 4.86, 19.81], [2.84, 0.38, 20.41], [0.92, 1.66, 20.81], [0.92, 8.71, 21.15], [2.84, 9.96, 21.7], [2.85, 5.5, 22.09], [0.92, 6.79, 22.53], [0.93, 2.28, 23.06], [2.85, 3.56, 23.45], [2.86, 10.6, 23.98], [0.93, 0.34, 24.42], [0.94, 7.43, 24.81], [2.86, 8.69, 25.37], [2.86, 4.18, 25.7], [0.94, 5.46, 26.09], [0.94, 0.98, 26.69], [2.87, 2.29, 27.11], [2.87, 9.33, 27.67], [0.95, 10.62, 28.1], [0.95, 6.11, 28.31], [2.88, 7.32, 28.91], [6.75, 1.52, 2.1], [4.83, 0.31, 2.71], [4.83, 4.82, 2.9], [6.75, 3.53, 3.33], [6.76, 8.03, 3.89], [4.84, 6.73, 4.3], [4.84, 11.18, 4.93], [6.78, 9.91, 5.32], [6.76, 2.86, 5.63], [4.83, 1.61, 6.19], [4.85, 6.07, 6.56], [6.77, 4.77, 7.02], [6.8, 9.26, 7.57], [4.86, 8.0, 7.92], [4.84, 0.95, 8.46], [6.76, 11.21, 8.91], [6.78, 4.12, 9.3], [4.85, 2.86, 9.85], [4.89, 7.37, 10.16], [6.79, 6.07, 10.59], [6.76, 10.55, 11.18], [4.84, 9.24, 11.59], [4.85, 2.22, 12.14], [6.76, 0.91, 12.58], [6.74, 5.46, 12.82], [4.91, 4.2, 13.44], [4.77, 8.55, 13.84], [6.69, 7.3, 14.27], [6.71, 0.18, 14.82], [4.78, 10.42, 15.23], [4.75, 4.64, 15.77], [6.66, 5.97, 16.2], [6.69, 1.55, 16.74], [4.76, 2.79, 17.16], [4.76, 10.07, 17.59], [6.69, 11.27, 18.2], [6.67, 6.77, 18.42], [4.74, 8.06, 18.84], [4.76, 3.55, 19.4], [6.69, 4.85, 19.82], [6.69, 0.37, 20.42], [4.77, 1.66, 20.81], [4.76, 8.71, 21.14], [6.67, 9.97, 21.72], [6.7, 5.5, 22.09], [4.77, 6.8, 22.53], [4.78, 2.28, 23.06], [6.7, 3.56, 23.45], [6.7, 10.6, 24.0], [4.78, 0.35, 24.43], [4.78, 7.43, 24.81], [6.71, 8.69, 25.37], [6.71, 4.18, 25.7], [4.79, 5.46, 26.09], [4.79, 0.99, 26.7], [6.72, 2.28, 27.11], [6.72, 9.33, 27.68], [4.8, 10.62, 28.1], [4.8, 6.11, 28.31], [6.73, 7.32, 28.91], [10.59, 1.53, 2.1], [8.67, 0.32, 2.7], [8.67, 4.83, 2.9], [10.6, 3.54, 3.34], [10.6, 8.03, 3.89], [8.68, 6.73, 4.31], [8.69, 11.2, 4.92], [10.6, 9.9, 5.31], [10.6, 2.87, 5.64], [8.68, 1.61, 6.2], [8.69, 6.07, 6.59], [10.61, 4.78, 7.05], [10.62, 9.26, 7.56], [8.72, 7.95, 8.01], [8.69, 0.96, 8.48], [10.6, 11.2, 8.9], [10.62, 4.12, 9.34], [8.69, 2.86, 9.87], [8.76, 7.29, 10.27], [10.7, 5.98, 10.8], [10.59, 10.56, 11.18], [8.68, 9.25, 11.6], [8.67, 2.24, 12.18], [10.6, 0.94, 12.58], [10.56, 5.36, 13.13], [8.58, 4.23, 13.47], [8.6, 8.58, 13.86], [10.51, 7.35, 14.34], [10.58, 0.19, 14.82], [8.63, 10.44, 15.24], [8.58, 4.67, 15.81], [10.4, 6.11, 16.34], [10.55, 1.56, 16.73], [8.62, 2.8, 17.17], [8.62, 10.07, 17.61], [10.54, 11.28, 18.2], [10.48, 6.82, 18.53], [8.57, 8.1, 18.9], [8.61, 3.54, 19.41], [10.53, 4.85, 19.84], [10.54, 0.38, 20.42], [8.62, 1.65, 20.82], [8.59, 8.73, 21.18], [10.54, 9.96, 21.7], [10.54, 5.49, 22.11], [8.62, 6.8, 22.54], [8.63, 2.28, 23.06], [10.55, 3.56, 23.46], [10.56, 10.6, 23.98], [8.63, 0.34, 24.42], [8.63, 7.43, 24.82], [10.56, 8.68, 25.37], [10.56, 4.18, 25.71], [8.64, 5.46, 26.09], [8.64, 0.98, 26.7], [10.57, 2.28, 27.11], [10.57, 9.33, 27.67], [8.65, 10.62, 28.1], [8.65, 6.11, 28.31], [10.58, 7.32, 28.91], [1.38, 3.98, 12.97], [0.21, 4.4, 14.16]], "top_of_the_easiest_route_A": [[2.89, 6.93, 0.26], [0.96, 5.62, 0.68], [0.96, 10.05, 1.24], [2.89, 8.79, 1.65], [2.89, 3.01, 29.35], [0.96, 4.27, 29.76], [0.96, 11.39, 30.32], [2.89, 1.16, 30.74], [6.74, 6.93, 0.26], [4.81, 5.62, 0.68], [4.81, 10.05, 1.24], [6.74, 8.79, 1.65], [6.74, 3.01, 29.35], [4.81, 4.27, 29.76], [4.81, 11.39, 30.32], [6.74, 1.16, 30.74], [10.59, 6.93, 0.26], [8.66, 5.62, 0.68], [8.66, 10.05, 1.24], [10.59, 8.79, 1.65], [10.59, 3.01, 29.35], [8.66, 4.27, 29.76], [8.66, 11.39, 30.32], [10.59, 1.16, 30.74], [2.88, 1.54, 2.09], [0.95, 0.33, 2.69], [0.95, 4.84, 2.9], [2.88, 3.55, 3.33], [2.88, 8.04, 3.88], [0.95, 6.75, 4.3], [0.95, 11.22, 4.9], [2.88, 9.94, 5.27], [2.87, 2.9, 5.63], [0.94, 1.64, 6.17], [0.94, 6.11, 6.58], [2.87, 4.82, 7.01], [2.87, 9.3, 7.5], [0.94, 8.04, 7.94], [0.93, 1.0, 8.44], [2.86, 11.24, 8.82], [2.86, 4.18, 9.28], [0.89, 2.96, 9.74], [0.94, 7.41, 10.19], [2.87, 6.13, 10.58], [2.86, 10.54, 11.06], [0.93, 9.3, 11.6], [0.88, 2.32, 12.0], [2.81, 1.02, 12.19], [2.88, 5.48, 12.8], [0.96, 4.25, 13.37], [1.0, 8.61, 13.87], [2.89, 7.3, 14.28], [2.13, 0.85, 14.37], [0.94, 10.47, 15.3], [1.0, 4.55, 15.74], [2.89, 5.91, 16.18], [3.04, 1.25, 16.94], [1.09, 2.63, 17.08], [1.01, 10.03, 17.66], [2.96, 11.08, 18.44], [2.91, 6.68, 18.42], [0.99, 7.98, 18.84], [1.02, 3.43, 19.35], [2.91, 4.77, 19.82], [2.92, 0.28, 20.59], [0.99, 1.58, 20.83], [0.99, 8.63, 21.15], [2.91, 9.85, 21.8], [2.91, 5.43, 22.1], [0.99, 6.73, 22.54], [0.98, 2.22, 23.07], [2.91, 3.5, 23.46], [2.9, 10.53, 24.05], [0.98, 0.29, 24.43], [0.98, 7.39, 24.82], [2.9, 8.63, 25.41], [2.9, 4.15, 25.71], [0.98, 5.43, 26.09], [0.97, 0.96, 26.7], [2.9, 2.26, 27.11], [2.9, 9.3, 27.7], [0.97, 10.6, 28.1], [0.97, 6.1, 28.31], [2.89, 7.3, 28.92], [6.73, 1.54, 2.09], [4.81, 0.33, 2.69], [4.81, 4.84, 2.91], [6.73, 3.55, 3.33], [6.72, 8.06, 3.89], [4.8, 6.75, 4.31], [4.8, 11.23, 4.91], [6.72, 9.95, 5.3], [6.72, 2.9, 5.63], [4.8, 1.65, 6.18], [4.8, 6.11, 6.58], [6.72, 4.82, 7.01], [6.72, 9.32, 7.55], [4.8, 8.04, 7.95], [4.8, 1.0, 8.46], [6.72, 11.25, 8.92], [6.72, 4.18, 9.29], [4.8, 2.92, 9.83], [4.8, 7.42, 10.2], [6.72, 6.13, 10.59], [6.72, 10.61, 11.2], [4.79, 9.31, 11.62], [4.8, 2.27, 12.12], [6.7, 0.96, 12.61], [6.7, 5.49, 12.82], [4.78, 4.25, 13.4], [4.76, 8.65, 13.91], [6.68, 7.33, 14.3], [6.72, 0.18, 14.85], [4.76, 10.5, 15.39], [4.8, 4.57, 15.77], [6.72, 5.91, 16.19], [6.79, 1.5, 16.79], [4.85, 2.72, 17.19], [4.88, 9.95, 17.7], [6.79, 11.21, 18.25], [6.77, 6.66, 18.43], [4.85, 7.94, 18.89], [4.84, 3.47, 19.43], [6.77, 4.76, 19.84], [6.78, 0.31, 20.46], [4.85, 1.59, 20.85], [4.84, 8.62, 21.18], [6.76, 9.88, 21.72], [6.76, 5.43, 22.11], [4.84, 6.72, 22.56], [4.84, 2.23, 23.09], [6.76, 3.51, 23.48], [6.76, 10.54, 23.99], [4.83, 0.29, 24.44], [4.83, 7.38, 24.83], [6.76, 8.64, 25.38], [6.76, 4.15, 25.71], [4.83, 5.42, 26.1], [4.82, 0.96, 26.7], [6.75, 2.26, 27.12], [6.75, 9.3, 27.68], [4.82, 10.6, 28.1], [4.82, 6.1, 28.31], [6.74, 7.3, 28.91], [10.58, 1.54, 2.09], [8.66, 0.33, 2.7], [8.65, 4.84, 2.9], [10.58, 3.55, 3.32], [10.58, 8.06, 3.89], [8.64, 6.76, 4.29], [8.65, 11.23, 4.92], [10.57, 9.95, 5.3], [10.56, 2.9, 5.62], [8.64, 1.64, 6.19], [8.63, 6.13, 6.56], [10.54, 4.83, 6.98], [10.57, 9.32, 7.55], [8.64, 8.04, 7.95], [8.64, 1.0, 8.48], [10.56, 11.25, 8.91], [10.52, 4.2, 9.25], [8.63, 2.91, 9.86], [8.64, 7.42, 10.2], [10.56, 6.13, 10.58], [10.56, 10.61, 11.19], [8.64, 9.3, 11.63], [8.63, 2.27, 12.18], [10.57, 0.97, 12.59], [10.59, 5.49, 12.8], [8.65, 4.3, 13.41], [8.65, 8.54, 13.88], [10.61, 7.32, 14.29], [10.54, 0.16, 14.83], [8.62, 10.39, 15.25], [8.67, 4.63, 15.77], [10.63, 5.9, 16.19], [10.62, 1.49, 16.76], [8.71, 2.77, 17.17], [8.69, 9.99, 17.61], [10.6, 11.21, 18.22], [10.62, 6.68, 18.42], [8.69, 7.97, 18.84], [8.7, 3.48, 19.42], [10.65, 4.76, 19.81], [10.61, 0.3, 20.44], [8.7, 1.59, 20.84], [8.69, 8.63, 21.14], [10.61, 9.88, 21.71], [10.62, 5.42, 22.09], [8.7, 6.72, 22.53], [8.69, 2.23, 23.08], [10.61, 3.51, 23.47], [10.6, 10.54, 23.99], [8.68, 0.29, 24.43], [8.68, 7.38, 24.81], [10.6, 8.64, 25.38], [10.6, 4.15, 25.71], [8.68, 5.43, 26.1], [8.67, 0.95, 26.7], [10.6, 2.26, 27.12], [10.6, 9.31, 27.68], [8.67, 10.6, 28.1], [8.67, 6.1, 28.31], [10.59, 7.3, 28.91], [3.32, 11.67, 15.46]]}, "run_times": ["search for forms and paths on the learned potential PET-MAD (205 atoms): 8,536 s on 16 vCPUs (AMD EPYC).", "r²SCAN relaxations of forms, paths and saddles in the DFT code, 10 runs (205 atoms): 16 to 168 s each on one H100.", "search for forms and paths on the learned potential PET-MAD, 7 runs (205 to 217 atoms): 2 to 5,572 s each on 8 vCPUs (AMD EPYC 9755).", "force constants on the learned potential PET-MAD, from which DFT's optimiser starts, 3 runs (205 atoms): 72 to 340 s each on 8 vCPUs (AMD EPYC 9755).", "r²SCAN single point, with a search for lower electronic states, in the DFT code, 13 runs (205 to 217 atoms): 15 to 24 s each on one H100.", "HSE06 stresses of the perfect crystal, for its lattice, in the DFT code (2 atoms): 7 s on 16 vCPUs (AMD EPYC).", "HSE06 single point, with a search for lower electronic states, in the DFT code, 7 runs (205 to 217 atoms): 31 to 53 s each on one H100.", "r²SCAN electronic permittivity of the perfect crystal (2 atoms): 3 s on 16 vCPUs (AMD EPYC).", "DD-PBE0 stresses of the perfect crystal, for its lattice, in the DFT code (2 atoms): 12 s on 16 vCPUs (AMD EPYC).", "DD-PBE0 single point, with a search for lower electronic states, in the DFT code, 7 runs (204 to 217 atoms): 32 to 39 s each on one H100.", "PBEsol stresses of the perfect crystal, for its lattice, in the DFT code (2 atoms): 3 s on 16 vCPUs (AMD EPYC).", "PBEsol single point, with a search for lower electronic states, in the DFT code, 8 runs (204 to 217 atoms): 12 to 15 s each on one H100.", "r²SCAN single point, with a search for lower electronic states, in the DFT code (204 atoms): 16 s on one H200.", "HSE06 single point, with a search for lower electronic states, in the DFT code (204 atoms): 29 s on one H200.", "r²SCAN band edges of the perfect crystal (2 atoms): 3 s on 16 vCPUs (AMD EPYC).", "HSE06 band edges of the perfect crystal (2 atoms): 5 s on 16 vCPUs (AMD EPYC).", "DD-PBE0 band edges of the perfect crystal (2 atoms): 5 s on 16 vCPUs (AMD EPYC).", "PBEsol band edges of the perfect crystal (2 atoms): 4 s on 16 vCPUs (AMD EPYC).", "r²SCAN relaxations of forms, paths and saddles in the DFT code, 2 runs (217 atoms): 594 to 659 s each on 8 vCPUs (AMD EPYC 9755).", "r²SCAN single point, with a search for lower electronic states, in the DFT code (216 atoms): 206 s on 16 vCPUs (AMD EPYC).", "DD-PBE0 single point, with a search for lower electronic states, in the DFT code (216 atoms): 41 s on one H200."]}